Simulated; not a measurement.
{"formula": "In3AsS3", "space_group": "Cm", "property": "quasiparticle band gap", "method": {"name": "G₀W₀ from r²SCAN, without phonons or spin–orbit coupling, but for the values that name the coupling", "program": "dft", "known_error": "In our tests on 16 semiconductors with heavy atoms, none an oxide, G₀W₀ from r²SCAN missed the measured band gap by 0.2 eV on average without spin–orbit coupling, and by 0.13 with it."}, "notes": ["For the gap with spin–orbit coupling, each band edge is moved as the coupling moves it in r²SCAN.", "The DFT code gives the quasiparticle levels, and our own scripts extrapolate them in plane waves and k-points and interpolate them onto a denser mesh of k-points.", "Coordinates of k are in the reciprocal axes of the conventional cell."], "structure": {"cell": {"a": 13.635, "b": 4.058, "c": 7.06, "beta": 101.59}, "sites": [["In", "2a", 0, 0, 0], ["In", "2a", 0.2192, 0, 0.7627], ["In", "2a", 0.4801, 0, 0.4857], ["As", "2a", 0.4142, 0, 0.8036], ["S", "2a", 0.1797, 0, 0.0798], ["S", "2a", 0.6669, 0, 0.5459], ["S", "2a", 0.917, 0, 0.2902]], "relaxed_in": "r²SCAN+rVV10", "starting_structure": "a calculated one, made by putting other elements into a structure from the Materials Project or the Crystallography Open Database and relaxing it with the learned potential PET-OMat"}, "values": {"band_gap_eV": 1.5, "gap_type": "indirect", "valence_top_at": "zone-boundary point k = (1, 0, 0)", "conduction_bottom_at": "Γ", "least_direct_gap_eV": 1.57, "least_direct_gap_at": "Γ", "numerical_error_eV": 0.06, "quasiparticle_weight_at_valence_top": 0.75, "quasiparticle_weight_at_conduction_bottom": 0.79, "gap_between_the_same_states_in_r²SCAN_eV": 0.78, "gap_between_the_same_states_with_bare_exchange_eV": 6.6, "band_gap_with_spin_orbit_eV": 1.5, "least_direct_gap_with_spin_orbit_eV": 1.57}, "ground_state": {"method": "r²SCAN+rVV10", "program": "dft", "energy_above_hull_meV_per_atom": 73, "band_gap_eV": 0.74, "magnetic_order": "none"}, "notes_on_the_results": {"notes": ["G₀W₀ starts from r²SCAN without rVV10, whose gap on this structure is 0.78 eV.", "On 72 k-points, with the screening and the empty bands cut off at 100 eV, G₀W₀'s gap is an unconverged 1.43 eV. Extrapolating the mesh, from 30 and 72 points, changes that by +0.04 eV. Extrapolating the basis, by runs with harder PAW files and cutoffs of up to 260 eV on a coarser mesh, and by a remainder that is fitted to higher cutoffs in small cells, changes it by +0.03 eV. The numerical error is about ±0.06 eV, mostly from the basis.", "Spin–orbit coupling changes r²SCAN's gap by under 0.02 eV."]}, "run_times": {"this_property": ["G₀W₀@r²SCAN quasiparticle energies with their ground state, 4 runs (7 atoms): from 11 s (4 k-points, 471 bands, 100 eV screening cutoff) to 51 s (30 k-points, 471 bands, 100 eV screening cutoff) on 4 vCPUs (AMD EPYC), summing to 1.8 min.", "G₀W₀@r²SCAN quasiparticle energies with their ground state, 2 runs (7 atoms): 20 s (4 k-points, 1,870 bands, 260 eV screening cutoff) and 43 s (72 k-points, 471 bands, 100 eV screening cutoff) on 16 vCPUs (AMD EPYC).", "r²SCAN+rVV10 single point with band energies, 2 runs (7 atoms, 128 k-points): 13 s (bands at 1 k-point) and 15 s (bands at 24 k-points) on 4 vCPUs (AMD EPYC).", "r²SCAN single point, 2 runs (7 atoms): 7 s (60 k-points) and 16 s (225 k-points) on 4 vCPUs (AMD EPYC).", "r²SCAN single point with band energies (7 atoms, 128 k-points, bands at 181 k-points): 12 s on 16 vCPUs (AMD EPYC).", "r²SCAN single point with band energies (7 atoms, 128 k-points, bands at 16 k-points): 18 s on 4 vCPUs (AMD EPYC).", "r²SCAN+SOC single point with band energies (7 atoms, 80 k-points, with a search for the band edges over many further k-points): 10 s on 16 vCPUs (AMD EPYC).", "r²SCAN single point with band energies (7 atoms, 128 k-points, bands at 1 k-point): 14 s on 4 vCPUs (AMD EPYC).", "Together these used 35 vCPU-minutes."]}}